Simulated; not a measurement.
{"formula": "CsLiSnO3", "space_group": "P2_1/m", "property": "relaxed structure and formation energy", "method": {"name": "r²SCAN", "program": "dft", "known_error": "On oxides and halides in our tests, it missed measured formation enthalpies by 0.07 eV per atom and volumes by 1% on average. Its competing phases and elements may have used any of our builds. Put on one zero, their energies agreed within 0.13 meV per atom in nine of ten, but about one magnetic run in fifty ended in another state."}, "notes": ["A learned potential took the relaxation's first steps, and DFT finished it. No distortion of lower symmetry was looked for, except any that an order of spins or orbitals brings, so the crystal may be unstable against one.", "The values with spin–orbit coupling rest on a further run, with no atom moved. All the others leave it out.", "The hull is built from a list of measured and predicted phases of these elements, in the same method. Most of those were relaxed by a learned potential and then loosely by DFT, which in a few left the potential's cell as it was.", "A label such as O1 counts that element's sites, in the structure's order.", "The formation energy is relative to bcc Cs, bcc Li, grey Sn and O₂ molecules.", "Our list of phases has no other structure of this formula, so none was compared.", "The gap in r²SCAN is typically 20 to 30% too narrow, by our tests."], "structure": {"cell": {"a": 7.675, "b": 3.35, "c": 8.054, "beta": 114}, "sites": [["Cs", "2e", 0.2321, 0.25, 0.2722], ["Li", "2e", 0.0744, 0.25, 0.5968], ["Sn", "2e", 0.6804, 0.25, 0.1474], ["O", "2e", 0.1557, 0.25, 0.8629], ["O", "2e", 0.513, 0.25, 0.8685], ["O", "2e", 0.8158, 0.25, 0.4184]], "relaxed_in": "r²SCAN", "before_relaxation": {"source": "a calculated one from the Alexandria database", "space_group": "P2_1/m", "cell": {"a": 7.82, "b": 3.401, "c": 8.123, "beta": 113.88}, "sites": [["Cs", "2e", 0.2295, 0.25, 0.2698], ["Li", "2e", 0.076, 0.25, 0.597], ["Sn", "2e", 0.6795, 0.25, 0.1478], ["O", "2e", 0.1569, 0.25, 0.8639], ["O", "2e", 0.5136, 0.25, 0.8672], ["O", "2e", 0.8152, 0.25, 0.4201]]}}, "values": {"formation_energy_eV_per_atom": -1.859, "energy_above_hull_meV_per_atom": 48, "cohesive_energy_eV_per_atom": 4.2, "band_gap_eV": 3.13, "gap_is_direct": false, "least_direct_gap_eV": 3.3, "density_g_per_cm3": 5.38, "volume_Å3_per_atom": 15.76, "magnetic_order": "none", "formation_energy_with_spin_orbit_eV_per_atom": -1.855, "band_gap_with_spin_orbit_eV": 3.14, "least_direct_gap_with_spin_orbit_eV": 3.29, "dimensions_of_bonding": 3, "is_polar": false, "nearest_neighbours_Å": {"Li–O": 1.9, "Sn–O": 2.0, "Cs–O": 3.1}, "neighbours": {"Cs": "7 O at 3.10 to 3.20 Å [1 more O at 3.83 Å]", "Li": "4 O (2 at 1.90, 1 at 1.92 and 1 at 1.97 Å) [LiO₄, with angles of 97, 108, 124 and 126°]", "Sn": "6 O at 2.00 to 2.21 Å [SnO₆ octahedron, uneven bonds, angles 78 to 105°]", "O1": "1 Li at 1.97 Å, 2 Sn at 2.12 Å and 3 Cs (1 at 3.10 and 2 at 3.20 Å)", "O2": "3 Sn (1 at 2.09 and 2 at 2.21 Å) and 2 Cs at 3.12 Å", "O3": "3 Li (2 at 1.90 and 1 at 1.92 Å), 1 Sn at 2.00 Å and 2 Cs at 3.15 Å"}, "shortest_distances_of_other_pairs_Å": {"Li–Li": 2.26, "Li–Sn": 2.73, "Sn–Sn": 3.28, "Cs–Li": 3.3, "Cs–Cs": 3.35, "Cs–Sn": 3.93}, "lowest_mixture_of_other_formulas": [{"formula": "Cs2SnO3", "space_group": "Cmcm", "share_of_atoms": 0.5, "formation_energy_eV_per_atom": -1.752, "structure_is_from": "the Materials Project"}, {"formula": "Li2SnO3", "space_group": "C2/c", "share_of_atoms": 0.5, "formation_energy_eV_per_atom": -2.061}], "energy_above_that_mixture_meV_per_atom": 48}, "notes_on_the_results": {"notes": ["Through its 4 O, Li shares edges with 2 Li and 2 Sn, and corners with 2 Li (Li–O–Li 124°) and 1 Sn. Through its 6 O, Sn shares edges with 2 Li and 4 Sn, and a corner with 1 Li. That count leaves out Cs.", "No moments survive from a start with parallel spins.", "The band gap is indirect, from a point near k = (0.04, 0.21, 0) to Γ. The least direct gap lies at Γ. Here k is in the reciprocal axes of the conventional cell."]}, "run_times": {"relaxation_and_ground_state": ["The learned potential PET-MAD, first guess at the structure, which DFT may not use (12 atoms): 25 s on 4 vCPUs (Intel Xeon).", "r²SCAN single point, 3 runs (12 atoms): from 14 s (36 k-points) to 36 s (216 k-points) on 4 vCPUs (Intel Xeon), summing to 65 s.", "r²SCAN relaxation (12 atoms, 63 k-points, 5 steps): 3 s on 16 vCPUs (AMD EPYC).", "r²SCAN single point with band energies (12 atoms, 63 k-points, bands at 118 k-points): 5 s on 16 vCPUs (Intel Xeon).", "r²SCAN single point with band energies (12 atoms, 63 k-points, bands at 28 k-points): 16 s on 4 vCPUs (Intel Xeon).", "r²SCAN+SOC single point with band energies (12 atoms, 36 k-points, bands at 14 k-points): 5 s on 16 vCPUs (AMD EPYC).", "Together these used 11 vCPU-minutes."]}}